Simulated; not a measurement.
{"formula": "La2AgPtO6", "space_group": "C2/m", "property": "refractive index and optical absorption", "method": {"name": "r²SCAN by independent particles, moved to HSE06's gap, without excitons, local fields, phonons or spin–orbit coupling", "program": "dft", "known_error": "We have no test on magnets, and in our tests on 54 other crystals with direct gaps over 1.2 eV, it missed the refractive index measured below the gap by 3% on average."}, "notes": ["Spin–orbit coupling, which is left out, may change the gap and this spectrum.", "The onsets share the error of HSE06's gap. We have no test on such magnets, and in our tests on 44 magnetic insulators of 3d metals HSE06 missed the measured gap by 0.7 eV on average.", "The remaining notes are on the crystal's structure and ground state.", "r²SCAN can choose the wrong magnetic order, or give one to a crystal that really has none."], "caution": "Some of these results are doubtful; see the notes after them.", "structure": {"cell": {"a": 10.309, "b": 5.497, "c": 5.643, "beta": 119.99}, "sites": [["Ag", "2a", 0, 0, 0], ["La", "4i", 0.2448, 0, 0.7295], ["Pt", "2d", 0, 0.5, 0.5], ["O", "4i", 0.2874, 0, 0.1777], ["O", "8j", 0.0764, 0.255, 0.3354]], "relaxed_in": "r²SCAN", "starting_structure": "a calculated one from the Alexandria database"}, "values": {"refractive_index_at_long_wavelengths": 2.74, "electronic_permittivity": 7.53, "refractive_index_at_589_nm": 2.5, "refractive_index_at_589_nm_by_polarisation": {"at 27° from c": 2.22, "at 11° from b": 2.69, "at 55° from a": 2.68}, "birefringence_at_long_wavelengths": 0.622, "birefringence_at_589_nm": 0.467, "abbe_number": null, "onset_of_direct_absorption_at_1_per_μm_eV": 1.47, "onset_above_band_gap_eV": 0.09, "onset_of_direct_absorption_at_10_per_μm_eV": 1.53, "direct_absorption_at_589_nm_per_μm": 29, "efficiency_of_an_ideal_solar_cell_0.5_μm_thick_by_direct_absorption_percent": 29.7}, "ground_state": {"method": "r²SCAN", "program": "dft", "energy_above_hull_meV_per_atom": 54, "magnetic_order": "antiferromagnetic"}, "notes_on_the_results": {"notes": ["Every transition is moved up by 0.96 eV, which makes the least direct gap 1.47 eV, as in HSE06. The band gap in HSE06 is 1.37 eV, and without phonons nothing is absorbed between the two.", "The transition across r²SCAN's least direct gap is forbidden or nearly so: its Kane energy 2|p|²/m is under 0.01 eV. No transition at that point up to 3.0 eV higher has a mean Kane energy of 1 eV. But absorption is strong just above that gap, so the transition across the least direct gap doesn't describe the edge.", "The polarisations' onsets lie close together: their spread, from where one reaches 1 per μm to where all do, is 0.01 eV.", "Up to 8 eV, the mean ε₂, smoothed by 0.1 eV, has peaks of 8.1 at 1.9 eV, 3.5 at 3.0 eV, 4.2 at 4.6 eV and 5.2 at 6.0 eV.", "Light of 589 nm lies above the direct gap, so the index there is the real part of a complex one, which we haven't tested and which can change fast with the wavelength. The mean index doesn't rise from 656 nm to 486, where it is 3.41 and 2.19, so it has no Abbe number.", "Sunlight (AM1.5G) offers 34.0 mA/cm² above the band gap of 1.37 eV, of which a film 500 nm thick on a mirror, with no reflection at its front, absorbs 30.1 by direct transitions. With only the radiative loss of a perfect absorber with that gap, a film's efficiency would be 29.7%. That is as uncertain as the absorption near the edge.", "The shift exceeds the gap that it corrects, so the strength of the absorption near the edge is uncertain. Where that absorption is strong, the index is uncertain too, even at long wavelengths. In a magnet one shift for all transitions is crude, and those within an ion's own shell, which colour many such crystals, are missing. If p, d or f levels of Pt form a band edge, spin–orbit coupling mixes them, which can brighten a weak or forbidden transition, though not one that parity forbids. r²SCAN misplaces the f levels of La, so the transitions from or to them are unreliable.", "The remaining notes are on the crystal's structure and ground state.", "Without a U, the gap in r²SCAN of a compound with moments on an open d shell can be several times too narrow."]}, "run_times": {"this_property": ["HSE06 single point with band energies (20 atoms, 32 k-points, bands at 6 k-points, spin-polarised): 50 s on 16 vCPUs (AMD EPYC).", "r²SCAN single point with independent-particle optics (20 atoms, 160 k-points, 40-point k-mesh for the optics, 213 bands, k·p interpolation between the k-points, spin-polarised): 92 s on 16 vCPUs (AMD EPYC).", "r²SCAN single point with independent-particle optics (20 atoms, 160 k-points, 1 k-point for the optics, 84 empty bands, spin-polarised): 78 s on 16 vCPUs (AMD EPYC).", "Together these used 59 vCPU-minutes."]}}